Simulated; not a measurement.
{"formula": "TbEr(PO4)2", "space_group": "I-4m2", "property": "relaxed structure and formation energy", "method": {"name": "r²SCAN", "program": "our DFT code", "known_error": "On compounds of trivalent lanthanides with 4f in the core in our tests, it missed measured volumes by 1.5% and five formation enthalpies by 0.1 eV per atom on average. Its competing phases and elements may have used any of our builds. Put on one zero, their energies agreed within 0.13 meV per atom in nine of ten, but about one magnetic run in fifty ended in another state."}, "notes": ["A learned potential took the relaxation's first steps, and DFT finished it. No distortion of lower symmetry was looked for, except any that an order of spins or orbitals brings, so the crystal may be unstable against one.", "The hull is built from a list of measured and predicted phases of these elements, in the same method. Most of those were relaxed by a learned potential and then loosely by DFT, which in a few left the potential's cell as it was.", "A label such as P1 counts that element's sites, in the structure's order.", "Our list of phases has no other structure of this formula, so none was compared.", "Tb and Er are calculated as trivalent, with their 4f electrons held in the core, so those moments and levels are left out. Their PAW files are pslibrary's, regenerated with an added f projector that was set by agreement with VASP.", "Holding 4f in the core leaves false steps in formation energy from one lanthanide to the next. In our tests against measurement, and relative to La₂O₃, the sesquioxides in plain r²SCAN are bound too weakly by 0.4 eV for each Pr, 0.25 for Nd and 0.1 for Sm, and too strongly by up to 0.1 for Tb to Er and 0.2 for Tm. Gd's and Lu's, with 4f in the valence, are 0.15 and 0.2 too weak on that scale. The steps are smaller in alloys. The energy above the hull mostly cancels these steps. A frozen 4f shell overstates the lanthanides' contraction. In our r²SCAN tests against measured cells, insulators' volumes were typically 2% too large with Pr or Nd and 1 to 2% too small with Dy to Tm, against 0.5% too large with Y, La or Lu. Tb's filled 4f level can really lie above the anions' bands, and narrow the gap greatly. Tb₂O₃'s measured optical gap is 3.8 eV (quoted by Gillen et al., arXiv:1208.0503), while in our test HSE06 gave 5.1 with Tb's 4f shell frozen.", "The gap in r²SCAN is usually too narrow, unless a real 4f level lies inside it."], "structure": {"cell": {"a": 6.881, "c": 6.007}, "sites": [["Tb", "2a", 0, 0, 0], ["Er", "2c", 0, 0.5, 0.25], ["P", "2b", 0, 0, 0.5], ["P", "2d", 0, 0.5, 0.75], ["O", "8i", 0.1762, 0, 0.6587], ["O", "8i", 0.326, 0, 0.0889]], "relaxed_in": "r²SCAN", "before_relaxation": {"source": "a guess, made by putting other elements into another crystal's structure, and relaxing or resizing it with learned potentials", "space_group": "I-4m2", "cell": {"a": 6.912, "c": 6.015}, "sites": [["Tb", "2a", 0, 0, 0], ["Er", "2c", 0, 0.5, 0.25], ["P", "2b", 0, 0, 0.5], ["P", "2d", 0, 0.5, 0.75], ["O", "8i", 0.1756, 0, 0.6594], ["O", "8i", 0.3264, 0, 0.0884]]}}, "values": {"formation_energy_eV_per_atom": -3.324, "energy_above_hull_meV_per_atom": 2, "band_gap_eV": 6.82, "gap_is_direct": false, "least_direct_gap_eV": 6.88, "density_g_per_cm3": 6.03, "volume_Å3_per_atom": 11.85, "magnetic_order_without_4f_moments": "none", "dimensions_of_bonding": 3, "is_polar": false, "nearest_neighbours_Å": {"P–O": 1.54, "Er–O": 2.29, "Tb–O": 2.31}, "neighbours": {"Tb": "8 O (4 at 2.31 and 4 at 2.38 Å) [distorted TbO₈ triangular dodecahedron]", "Er": "8 O (4 at 2.29 and 4 at 2.36 Å) [distorted ErO₈ triangular dodecahedron]", "P1": "4 O at 1.54 Å", "P2": "4 O at 1.54 Å", "O1": "1 P at 1.54 Å, 1 Er at 2.29 Å and 1 Tb at 2.38 Å", "O2": "1 P at 1.54 Å, 1 Tb at 2.31 Å and 1 Er at 2.36 Å"}, "shortest_distances_of_other_pairs_Å": {"Tb–Er": 3.75}, "lowest_mixture_of_other_formulas": [{"formula": "ErPO4", "space_group": "I4_1/amd", "share_of_atoms": 0.5, "formation_energy_eV_per_atom": -3.337, "structure_is_from": "the Materials Project"}, {"formula": "TbPO4", "space_group": "I4_1/amd", "share_of_atoms": 0.5, "formation_energy_eV_per_atom": -3.314, "structure_is_from": "the Materials Project"}], "energy_above_that_mixture_meV_per_atom": 2}, "notes_on_the_results": {"notes": ["Through its 8 O, Tb shares edges with 4 Er and 2 P, and corners with 4 P. Through its 8 O, Er shares edges with 4 Tb and 2 P, and corners with 4 P. Through its 4 O, P1 shares edges with 2 Tb, and corners with 4 Er. Through its 4 O, P2 shares edges with 2 Er, and corners with 4 Tb.", "The formation energy is relative to hcp Tb (taken without spin, though weak 5d moments would lower that metal by about 20 meV per atom in r²SCAN with 4f frozen), hcp Er (taken without spin, though weak 5d moments would lower that metal by about 20 meV per atom in r²SCAN with 4f frozen), black P (measured enthalpies usually start from red P or else from white P, which lies higher) and O₂ molecules.", "The relaxed crystal is itself among the listed phases, one built by analogy with a form of GdTbP₂O₈.", "No moments survive from a start with parallel spins.", "The band gap is indirect, from Γ to a point near k = (0.36, 0.36, 0). The least direct gap lies at Γ. Here k is in the reciprocal axes of the conventional cell."]}, "run_times": {"relaxation_and_ground_state": ["The learned potential PET-OMat, first guess at the structure, which DFT may not use (12 atoms): 10 s on 4 vCPUs (AMD EPYC).", "Our DFT code, r²SCAN single point, 2 runs (12 atoms): 11 s (4×4×4 k-mesh, spin-polarised) and 12 s (256 k-points) on 4 vCPUs.", "Our DFT code, r²SCAN relaxation (12 atoms, 4×4×4 k-mesh, 6 steps): 12 s on 4 vCPUs (Intel Xeon).", "Our DFT code, r²SCAN single point with band energies, 3 runs (12 atoms, 4×4×4 k-mesh): from 8 s (bands at 10 k-points) to 11 s (bands at 27 k-points) on 4 vCPUs, summing to 30 s.", "Together these used 5.0 vCPU-minutes."]}}